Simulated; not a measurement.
{"formula": "U3NbSb5", "space_group": "P6_3/mcm", "property": "relaxed structure and formation energy", "method": {"name": "r²SCAN+rVV10", "program": "dft", "known_error": "On compounds of Pa to Cm in our tests, with or without rVV10, it missed over 50 measured formation enthalpies by 0.07 to 0.08 eV per atom and 147 volumes by 2.2% on average. Its competing phases and elements may have used any of our builds. Put on one zero, their energies agreed within 0.13 meV per atom in nine of ten, but about one magnetic run in fifty ended in another state."}, "notes": ["A learned potential took the relaxation's first steps, and DFT finished it. No distortion of lower symmetry was looked for, except any that an order of spins or orbitals brings, so the crystal may be unstable against one.", "The values with spin–orbit coupling rest on a further run, with no atom moved and the spins started along c. All the others leave it out. With Pa to Cm we haven't tested the coupling's effect on the formation energy against measurement, and it can differ much between functionals and between programs.", "The hull is built from a list of measured and predicted phases of these elements, in the same method. Most of those were relaxed by a learned potential and then loosely by DFT, which in a few left the potential's cell as it was.", "In our tests the cohesive energies of 22 transition metals missed by 0.4 eV per atom on average, and a compound carries its elements' errors in proportion.", "In our tests the cohesive energies of Th to Cm missed by up to 1 eV per atom.", "The states at the Fermi level are averaged over about 0.1 eV.", "A label such as Sb1 counts that element's sites, in the structure's order.", "Our list of phases has no other structure of this formula, so none was compared.", "A partly filled 5f shell has several states in r²SCAN, and a calculation can end in one that is up to 0.1 eV per atom above the lowest, with another gap and another ranking of the magnetic orders. In our tests, r²SCAN's volumes for metals with moments on uranium ran from 4% too small to 7% too large.", "The moments on uranium are the spins alone, without the orbital moment, which opposes the spin and is usually as large or larger. The real moments on uranium, and their order, may be quite different, and in many such metals they vanish.", "Uranium has no stable isotope, so this crystal is radioactive.", "DFT can miss strong correlation in the 5f bands of uranium, so the real states at the Fermi level may be quite different.", "r²SCAN+rVV10 can give a metal moments that are too large, or that the real one lacks, and can choose the wrong order."], "caution": "Some of these results are doubtful; see the notes after them.", "values": {"formation_energy_eV_per_atom": -0.58, "energy_above_hull_meV_per_atom": 0, "cohesive_energy_eV_per_atom": 4.89, "band_gap_eV": 0.0, "states_at_fermi_level_per_eV_per_atom": 0.6, "unenhanced_sommerfeld_coefficient_mJ_per_K2_per_mol_of_atoms": 1.42, "density_g_per_cm3": 10.37, "volume_Å3_per_atom": 25.19, "magnetic_order": "antiferromagnetic", "kind_of_order_is_decided_in_this_method": true, "net_moment_μB_per_formula_unit": 0.0, "formation_energy_with_spin_orbit_eV_per_atom": -0.583, "band_gap_with_spin_orbit_eV": 0.0, "states_at_fermi_level_with_spin_orbit_per_eV_per_atom": 0.73, "dimensions_of_bonding": 3, "is_polar": false, "nearest_neighbours_Å": {"Nb–Sb": 2.89, "Sb–Sb": 3.06, "U–Sb": 3.14}, "neighbours": {"U": "9 Sb (2 at 3.14, 1 at 3.25 and 6 at 3.26 Å) and 2 U at 3.75 Å", "Nb": "6 Sb at 2.89 Å and 2 Nb at 3.06 Å", "Sb1": "2 Sb at 3.06 Å and 6 U at 3.26 Å", "Sb2": "2 Nb at 2.89 Å and 5 U (2 at 3.14, 1 at 3.25 and 2 at 3.26 Å)"}, "shortest_distances_of_other_pairs_Å": {"U–Nb": 3.86}, "lowest_mixture_of_other_formulas": [{"formula": "U4Sb5", "space_group": "P6_3/mcm", "share_of_atoms": 0.75, "formation_energy_eV_per_atom": -0.635, "structure_is_by_analogy": true}, {"formula": "NbSb2", "space_group": "C2/m", "share_of_atoms": 0.125, "formation_energy_eV_per_atom": -0.344, "structure_is_from": "the Materials Project"}, {"formula": "Nb5Sb4", "space_group": "I4/m", "share_of_atoms": 0.125, "formation_energy_eV_per_atom": -0.381, "structure_is_from": "the Materials Project"}], "energy_above_that_mixture_meV_per_atom": -14}, "structure": {"cell": {"a": 9.243, "c": 6.129}, "sites": [["U", "6g", 0.3834, 0, 0.25], ["Nb", "2b", 0, 0, 0], ["Sb", "4d", "1/3", "2/3", 0], ["Sb", "6g", 0.7354, 0, 0.25]], "relaxed_in": "r²SCAN+rVV10", "before_relaxation": {"source": "a calculated one from the Materials Project", "space_group": "P6_3/mcm", "cell": {"a": 9.28, "c": 6.202}, "sites": [["U", "6g", 0.3859, 0, 0.25], ["Nb", "2b", 0, 0, 0], ["Sb", "4d", "1/3", "2/3", 0], ["Sb", "6g", 0.7366, 0, 0.25]]}}, "notes_on_the_results": {"notes": ["The formation energy is relative to α-U, bcc Nb and rhombohedral Sb.", "The relaxed crystal is itself among the listed phases, one from the Materials Project, and the Materials Project or the COD lists a sample in its space group.", "In its magnetic order, a distortion strains the crystal by up to 0.2% and shifts atoms by up to 0.03 Å, which is averaged out in the structure that is given."]}, "run_times": {"relaxation_and_ground_state": ["r²SCAN+rVV10 single point (18 atoms, 36 k-points, spin-polarised): 43 s on 4 vCPUs (AMD EPYC).", "r²SCAN+rVV10 single point, 4 runs (light settings): from 9 s (18 atoms, 175 k-points) to 3.0 min (36 atoms, 126 k-points, spin-polarised) on 16 vCPUs (AMD EPYC), summing to 6.6 min.", "r²SCAN+rVV10 relaxation, 4 runs (spin-polarised): from 5.3 min (18 atoms, 96 k-points, 6 steps) to 40 min (36 atoms, 48 k-points, 5 steps) on 16 vCPUs (AMD EPYC), summing to 57 min.", "r²SCAN+rVV10 single point, 13 runs (spin-polarised): from 63 s (18 atoms, 175 k-points, light settings) to 67 min (36 atoms, 144 k-points) on 16 vCPUs (AMD EPYC), summing to 1.7 h.", "r²SCAN+rVV10 single point, 4 runs (spin-polarised, light settings): from 11 min (18 atoms, 175 k-points) to 35 min (36 atoms, 126 k-points) on 32 vCPUs, summing to 1.8 h.", "r²SCAN+rVV10 single point with band energies (36 atoms, 144 k-points, bands at 84 k-points, spin-polarised): 76 min on 16 vCPUs (AMD EPYC).", "r²SCAN+rVV10 single point with density of states (36 atoms, 30 k-points, 240-point k-mesh for the density of states, spin-polarised): 20 min on 16 vCPUs (AMD EPYC).", "r²SCAN+rVV10+SOC single point with density of states (36 atoms, 30 k-points, 240-point k-mesh for the density of states): 8.6 min on 16 vCPUs (AMD EPYC).", "Together these used 131 vCPU-hours."]}}